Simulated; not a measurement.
{"series": "Capture at the (+3/+2) level of v_Al in wurtzite AlN, alone and with a neighbouring defect", "what_changes": "the neighbour", "about": "These values are gathered from the members' own records, and the series may have further members that aren't given here. A pair of members is compared in the methods that have both. The methods disagree on it if two put it in opposite orders, each by more than any stated margin, and it's otherwise too close to tell if one is within that margin. Signs are counted likewise. A percentage is null where the mean size is within the margin. Agreement between methods doesn't show that they're right.", "quantities": [{"quantity": "the level above the valence band, in eV", "methods_and_checks": ["DFT, in supercells of 120 to 224 sites, with the screened hybrid HSE06, r²SCAN with 1/ε∞ of exact exchange (DD-r²SCAN), the middle-range hybrid HISS and plain r²SCAN. Each has its own band edges and its own curves, along the line between the two charges' minima. A small v is a vacancy. HSE06's levels passed their lab check, missing 55 measured ones, mostly in Si, Ge and GaN, by 0.13 eV on average (10% of the gap), while HISS's and r²SCAN's failed it. HSE06's differences within a host missed by 0.14 eV, nearly their own mean size, its only three in oxides were about 0.4 eV too shallow, and no gate oxide or silicon nitride was checked."], "members": [{"member": "v_Al–v_N", "note": "Its own record has further notes. It's outside the gap in r²SCAN.", "HSE06": 0.46, "DD-r²SCAN": 1.04, "HISS": 1.03, "r²SCAN": -0.19}, {"member": "B_Al–v_Al", "note": "+2 is never the stable charge. Its own record has further notes. It's outside the gap in r²SCAN. The search for starts, in HSE06 or r²SCAN, met a state well under its own lowest B_Al–v_Al(+3), at this charge or another, in which the host had rearranged further or another defect had formed. That state wasn't taken as a start. The search for starts, in HSE06 or r²SCAN, met a state well under its own lowest B_Al–v_Al(+2), at this charge or another, in which the host had rearranged further or another defect had formed. That state wasn't taken as a start.", "HSE06": 0.32, "DD-r²SCAN": 0.94, "HISS": 0.93, "r²SCAN": -0.32}, {"member": "C_N–v_Al", "note": "Its own record has further notes. In C_N–v_Al(+3), C has left its site. In C_N–v_Al(+2), C has left its site. The search for starts, in HSE06 or r²SCAN, met a state well under its own lowest C_N–v_Al(+3), at this charge or another, in which the host had rearranged further or another defect had formed. That state wasn't taken as a start. The search for starts, in HSE06 or r²SCAN, met a state well under its own lowest C_N–v_Al(+2), at this charge or another, in which the host had rearranged further or another defect had formed. That state wasn't taken as a start.", "HSE06": 0.93, "DD-r²SCAN": 1.52, "HISS": 1.46, "r²SCAN": 0.44}], "agreement": {"margin": 0.03, "all methods": {"on_each_member's_sign": {"agree": 1, "disagree": 2}, "on_each_pair's_order": {"agree": 3, "disagree": 0}}, "DD-r²SCAN against HSE06": {"on_each_member's_sign": {"agree": 3, "disagree": 0}, "on_each_pair's_order": {"agree": 3, "disagree": 0}, "mean_difference": 0.597, "mean_absolute_difference_as_percent_of_the_mean_size": 104.7, "mean_absolute_difference_in_changes_between_members_as_percent_of_their_mean_size": 6.6}, "HISS against HSE06": {"on_each_member's_sign": {"agree": 3, "disagree": 0}, "on_each_pair's_order": {"agree": 3, "disagree": 0}, "mean_difference": 0.57, "mean_absolute_difference_as_percent_of_the_mean_size": 100.0, "mean_absolute_difference_in_changes_between_members_as_percent_of_their_mean_size": 13.1}, "r²SCAN against HSE06": {"on_each_member's_sign": {"agree": 1, "disagree": 2}, "on_each_pair's_order": {"agree": 3, "disagree": 0}, "mean_difference": -0.593, "mean_absolute_difference_as_percent_of_the_mean_size": 104.1, "mean_absolute_difference_in_changes_between_members_as_percent_of_their_mean_size": 26.2}}}, {"quantity": "the mean of the two charges' relaxation energies, in eV", "methods_and_checks": ["DFT, in supercells of 120 to 224 sites, with the screened hybrid HSE06, r²SCAN with 1/ε∞ of exact exchange (DD-r²SCAN), the middle-range hybrid HISS and plain r²SCAN. Each has its own band edges and its own curves, along the line between the two charges' minima. A small v is a vacancy. These missed their lab check: 20 in HSE06, mostly in GaN, were too large by 0.17 eV on average (53% of their mean), as an offset and not a factor, though changes within a host were good to 28%."], "members": [{"member": "v_Al–v_N", "note": "Its own record has further notes. In HSE06, DD-r²SCAN and HISS v_Al–v_N(+2) changes its electronic state on the way to the conduction band, probably as its remaining hole hops to the carrier's atom.", "HSE06": 0.7, "DD-r²SCAN": 0.77, "HISS": 0.83, "r²SCAN": 0.56}, {"member": "B_Al–v_Al", "note": "+2 is never the stable charge. Its own record has further notes."}, {"member": "C_N–v_Al", "note": "Its own record has further notes. In C_N–v_Al(+3), C has left its site. In C_N–v_Al(+2), C has left its site.", "HSE06": 1.04, "DD-r²SCAN": 1.12, "HISS": 1.17, "r²SCAN": 0.95}], "agreement": {"margin": 0.03, "all methods": {"on_each_member's_sign": {"agree": 2, "disagree": 0}, "on_each_pair's_order": {"agree": 1, "disagree": 0}}, "DD-r²SCAN against HSE06": {"on_each_member's_sign": {"agree": 2, "disagree": 0}, "on_each_pair's_order": {"agree": 1, "disagree": 0}, "mean_difference": 0.075, "mean_absolute_difference_as_percent_of_the_mean_size": 8.6, "mean_absolute_difference_in_changes_between_members_as_percent_of_their_mean_size": 2.9}, "HISS against HSE06": {"on_each_member's_sign": {"agree": 2, "disagree": 0}, "on_each_pair's_order": {"agree": 1, "disagree": 0}, "mean_difference": 0.13, "mean_absolute_difference_as_percent_of_the_mean_size": 14.9, "mean_absolute_difference_in_changes_between_members_as_percent_of_their_mean_size": 0.0}, "r²SCAN against HSE06": {"on_each_member's_sign": {"agree": 2, "disagree": 0}, "on_each_pair's_order": {"agree": 1, "disagree": 0}, "mean_difference": -0.115, "mean_absolute_difference_as_percent_of_the_mean_size": 13.2, "mean_absolute_difference_in_changes_between_members_as_percent_of_their_mean_size": 14.7}}}, {"quantity": "the classical barrier to capturing a hole, in eV, where the level is in the gap and the curves give one under 2.5", "methods_and_checks": ["DFT, in supercells of 120 to 224 sites, with the screened hybrid HSE06, r²SCAN with 1/ε∞ of exact exchange (DD-r²SCAN), the middle-range hybrid HISS and plain r²SCAN. Each has its own band edges and its own curves, along the line between the two charges' minima. A small v is a vacancy. These missed their lab check: half of 16 in HSE06 were 0.12 to 2.3 eV where the measured activation energy is under 0.09, so a high one doesn't show that the real capture is slow."], "members": [{"member": "v_Al–v_N", "note": "Its own record has further notes.", "HSE06": 0.03, "DD-r²SCAN": 0.01, "HISS": 0.0}, {"member": "B_Al–v_Al", "note": "+2 is never the stable charge. Its own record has further notes."}, {"member": "C_N–v_Al", "note": "Its own record has further notes. In C_N–v_Al(+3), C has left its site. In C_N–v_Al(+2), C has left its site. DD-r²SCAN's and HISS's rest on an extended curve. In HSE06 the carrier moves to other atoms on the way to the valence band, and the curves follow it.", "HSE06": 0.0, "DD-r²SCAN": 0.04, "HISS": 0.02, "r²SCAN": 0.06}], "agreement": {"margin": 0.03, "all methods": {"on_each_member's_sign": {"agree": 0, "disagree": 0, "too_close_to_tell": 2}, "on_each_pair's_order": {"agree": 0, "disagree": 0, "too_close_to_tell": 1}}, "DD-r²SCAN against HSE06": {"on_each_member's_sign": {"agree": 0, "disagree": 0, "too_close_to_tell": 2}, "on_each_pair's_order": {"agree": 0, "disagree": 0, "too_close_to_tell": 1}, "mean_difference": 0.01, "mean_absolute_difference_as_percent_of_the_mean_size": null, "mean_absolute_difference_in_changes_between_members_as_percent_of_their_mean_size": null}, "HISS against HSE06": {"on_each_member's_sign": {"agree": 0, "disagree": 0, "too_close_to_tell": 2}, "on_each_pair's_order": {"agree": 0, "disagree": 0, "too_close_to_tell": 1}, "mean_difference": -0.005, "mean_absolute_difference_as_percent_of_the_mean_size": null, "mean_absolute_difference_in_changes_between_members_as_percent_of_their_mean_size": null}}}]}